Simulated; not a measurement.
{"material": "amorphous SiO₂/largely crystalline HfO₂ with an oxide layer of Nb, at 3.6×10¹⁴ cations/cm²", "family": "thinner and thicker dipole layers between amorphous silica and largely crystalline hafnia", "design": {"dopant": "Nb", "codopant": null, "share": 50, "cations": 4}, "added_cations_1e14_per_cm2": {"Nb": 3.63}, "method": "Learned potentials made this structure. NEP89 quenched the two films, and PET-MAD relaxed them, and then, with every mass set to 25 u, melted the middle of the stack at 5000 K, held it at 3200 K for 4.5 ps, cooled it to 1400 K in 9 ps and then to 100 K, and relaxed it. r²SCAN at 500 eV (PAW, Γ point, dipole correction) then relaxed it for up to 12 steps, towards 0.12 eV/Å. Atoms tagged 0 stayed where the potentials put them, and those tagged 2 moved as one body. The undoped stacks' and crystalline oxides' values were calculated beforehand in the DFT code, with the same PAW files. A threshold shift is the vacuum step of a blank, which is the same stack with a layer of HfO₂, less this stack's. The blank's layer has as many cations as this one. What HSE06 adds to the blank is taken from a blank with eight. No cell was tested for whether bonds still join the silica to the hafnia.", "check_against_measurements": "At this dose the method failed its check. With La, Al and Y, mean shifts from the blank were 0.165 V off, where predicting no shift gives 0.166, though the three came out in the measured order. From the stack with no layer, which wasn't the check's zero, they were 0.05 V off. The measured values were interpolated or scaled from other doses, and the other elements and quantities are unchecked at this one. No measured shift was compared for Nb.", "limits": "There is no silicon channel, gate metal or fixed charge, and the layer was put at the interface by hand. The potentials have no explicit long-range electrostatics. PET-MAD's energies favour large dipoles more than r²SCAN's do, so it probably exaggerates differences between layers. The slab's free faces can set its gap. The melt's height is fixed by an assumed volume for each oxide, which the added thickness mostly repeats.", "note": "This is one small glass. Its step scatters from glass to glass by 0.6 to 1.2 V, depending on the layer, so only the mean of many is a prediction. A state's shares are as the DFT code divides it among the atoms, and another division would give other shares.", "zero_of_the_shifts": "The blank only adds HfO₂ to HfO₂, which should shift nothing, yet its vacuum step lies 0.21 ± 0.05 V from that of the stack with no layer, for an unknown cause. So the zero of these shifts is unsure by about that much, and those from the blank were mostly more negative than the measured ones.", "threshold_shift_of_all_cells_V": {"mean": -0.245, "standard_error": 0.067, "cells": 128, "mean_from_the_stack_with_no_layer": -0.032}, "r2SCAN": {"vacuum_step_hafnia_less_silica_eV": -2.193, "slab_gap_eV": 3.661, "highest_filled_state_shares": {"O": 0.96, "Si": 0.01, "Hf": 0.02, "Nb": 0.01}, "lowest_empty_state_shares": {"O": 0.35, "Si": 0.02, "Hf": 0.03, "Nb": 0.61}, "threshold_shift_V": 0.314, "largest_force_left_eV_per_angstrom": 0.106, "dopants": {"Nb": {"effective_coordination_number": 4.52, "oxygen_bond_angstrom": 1.916, "share_of_its_oxygens_on_Si": 0.35, "share_of_its_oxygens_on_Hf": 0.47}}, "Si_O_Si_bridges": 44, "oxygens_on_one_Si": 8, "O_O_bonds": 0}, "structure_from_the_learned_potentials": {"cell_angstrom": [10.5, 10.5, 28.0], "elements": "O Si Si O O Si Si O O Si O O O O O O Si Si O O O O O Si O O O O O Si O O Si Si Si O O O O O Si O Si O O Si O Si O O O O O O Si Si Si O Si O Si O O O O O Si Si Si O O O O O Hf O O O O O Hf O Hf O Hf O O O O Hf O O O O O Hf O Hf Hf O Hf O O Hf Hf O O O O Hf O O Hf O O Hf Hf O Hf Hf O Hf Hf O O O Hf O O O O Hf O Hf O O Hf Hf O O O O O O O O O O O O Nb Nb O O O Nb Nb O", "tags": "10001001011011011111001100001111101001110010110010011001110010110010011122221221212122121122222112222121121211221221121211111121211221122211111111111111111111", "positions_angstrom": [[1.641, 2.639, 10.633], [0.858, 0.258, 6.45], [0.683, 7.931, 6.102], [0.767, 7.976, 7.732], [3.928, 1.794, 9.694], [5.648, 7.048, 6.357], [1.409, 3.101, 6.515], [5.109, 5.547, 12.207], [6.904, 7.275, 5.304], [2.184, 9.822, 14.494], [10.359, 9.238, 12.016], [8.52, 2.298, 7.978], [7.698, 4.849, 11.622], [5.451, 0.256, 11.428], [2.857, 6.079, 7.822], [2.284, 9.623, 12.857], [0.616, 6.102, 11.335], [5.289, 1.661, 10.624], [9.56, 6.588, 11.175], [1.794, 8.974, 10.182], [10.346, 3.455, 6.257], [1.143, 9.414, 5.568], [0.07, 2.266, 12.563], [9.221, 9.706, 10.99], [4.306, 6.373, 5.701], [8.108, 4.556, 6.756], [7.948, 8.412, 7.389], [8.141, 2.042, 5.504], [7.766, 9.023, 11.261], [7.751, 2.669, 9.33], [8.878, 2.965, 10.465], [1.372, 5.939, 9.906], [5.23, 6.762, 11.136], [8.178, 8.204, 5.768], [6.196, 9.387, 10.958], [1.36, 10.481, 7.973], [1.685, 6.778, 5.574], [8.823, 0.7, 11.42], [6.168, 9.397, 9.334], [1.455, 7.219, 12.142], [8.206, 0.493, 6.058], [6.148, 6.028, 7.505], [9.117, 2.191, 11.882], [6.993, 0.261, 7.153], [0.7, 4.698, 12.096], [1.402, 8.805, 11.798], [1.627, 2.932, 8.102], [8.802, 3.104, 6.581], [9.877, 9.504, 9.492], [5.395, 8.51, 7.086], [6.852, 3.969, 9.007], [5.495, 2.87, 11.713], [3.982, 6.702, 10.114], [9.749, 0.4, 6.572], [2.838, 5.842, 6.228], [2.666, 2.835, 9.417], [8.15, 6.025, 10.583], [6.682, 6.71, 10.382], [6.639, 9.308, 7.821], [1.596, 1.596, 5.882], [1.309, 3.196, 12.107], [2.412, 4.269, 5.942], [5.268, 8.278, 11.699], [6.631, 1.594, 9.705], [9.667, 7.594, 5.579], [8.064, 9.692, 5.063], [2.896, 5.772, 9.38], [0.899, 9.18, 8.823], [7.376, 5.182, 8.073], [8.534, 5.829, 9.008], [7.763, 2.556, 16.923], [3.412, 4.258, 9.556], [4.547, 6.521, 21.126], [4.217, 8.271, 22.936], [3.068, 10.021, 22.51], [7.026, 4.771, 22.89], [8.368, 4.597, 18.767], [9.47, 8.274, 22.934], [7.068, 10.025, 20.931], [2.188, 0.918, 14.83], [0.404, 1.271, 21.404], [6.304, 5.777, 16.971], [5.661, 4.77, 21.412], [8.969, 7.76, 15.075], [3.071, 3.021, 22.508], [1.773, 4.777, 22.886], [0.013, 3.045, 17.587], [7.074, 6.515, 20.929], [5.792, 1.225, 19.312], [7.096, 10.07, 18.69], [4.544, 3.021, 21.117], [4.543, 10.024, 21.126], [9.795, 6.525, 21.121], [1.772, 1.271, 22.876], [9.469, 4.777, 22.937], [1.727, 10.166, 18.853], [3.692, 6.903, 17.545], [8.324, 6.522, 22.514], [5.659, 1.274, 21.415], [9.467, 1.267, 22.932], [8.322, 3.022, 22.519], [3.024, 1.352, 19.32], [1.819, 3.025, 20.924], [1.743, 2.96, 18.759], [4.506, 4.817, 17.212], [7.074, 3.022, 20.932], [3.676, 4.286, 15.538], [9.795, 3.025, 21.128], [0.487, 1.275, 19.282], [9.572, 1.192, 17.42], [9.789, 10.022, 21.116], [7.028, 8.271, 22.882], [9.873, 4.993, 17.455], [1.819, 10.018, 20.923], [1.823, 6.521, 20.924], [6.996, 2.986, 18.768], [7.141, 6.318, 18.781], [4.213, 1.276, 22.936], [4.554, 8.582, 16.626], [3.071, 6.52, 22.512], [3.015, 4.623, 18.578], [4.317, 1.198, 17.831], [1.99, 6.471, 18.717], [8.646, 6.827, 17.472], [0.632, 4.914, 19.221], [3.349, 9.781, 17.809], [0.41, 4.776, 21.409], [2.552, 3.092, 13.114], [1.776, 8.273, 22.881], [0.89, 3.75, 15.297], [1.028, 8.263, 19.225], [8.322, 10.021, 22.512], [7.025, 1.276, 22.891], [10.172, 8.416, 16.523], [6.288, 8.198, 19.117], [4.215, 4.767, 22.931], [0.408, 8.275, 21.406], [5.657, 8.273, 21.412], [8.809, 4.712, 15.693], [8.61, 9.683, 17.438], [5.832, 4.798, 19.295], [8.269, 1.29, 18.983], [6.202, 7.994, 15.638], [0.512, 10.229, 17.259], [0.704, 6.592, 17.142], [5.724, 10.26, 17.198], [5.308, 2.976, 17.537], [6.367, 3.373, 14.566], [7.016, 5.817, 13.974], [2.719, 2.288, 17.041], [2.38, 2.904, 15.047], [6.363, 4.207, 12.789], [8.121, 2.77, 13.043], [9.324, 1.524, 15.363], [3.555, 9.154, 15.109], [7.494, 6.69, 15.479], [8.205, 2.992, 15.113], [0.949, 8.947, 15.1]]}, "structure_after_r2SCAN": {"cell_angstrom": [10.5, 10.5, 28.0], "elements": "O Si Si O O Si Si O O Si O O O O O O Si Si O O O O O Si O O O O O Si O O Si Si Si O O O O O Si O Si O O Si O Si O O O O O O Si Si Si O Si O Si O O O O O Si Si Si O O O O O Hf O O O O O Hf O Hf O Hf O O O O Hf O O O O O Hf O Hf Hf O Hf O O Hf Hf O O O O Hf O O Hf O O Hf Hf O Hf Hf O Hf Hf O O O Hf O O O O Hf O Hf O O Hf Hf O O O O O O O O O O O O Nb Nb O O O Nb Nb O", "tags": "10001001011011011111001100001111101001110010110010011001110010110010011122221221212122121122222112222121121211221221121211111121211221122211111111111111111111", "positions_angstrom": [[1.688, 2.594, 10.597], [0.858, 0.258, 6.45], [0.683, 7.931, 6.102], [0.767, 7.976, 7.732], [3.955, 1.769, 9.642], [5.648, 7.048, 6.357], [1.409, 3.101, 6.515], [5.081, 5.503, 12.164], [6.904, 7.275, 5.304], [2.097, 9.68, 14.508], [10.319, 9.189, 12.006], [8.52, 2.298, 7.978], [7.686, 4.832, 11.614], [5.438, 0.23, 11.411], [2.857, 6.079, 7.822], [2.219, 9.546, 12.875], [0.613, 6.027, 11.331], [5.295, 1.626, 10.592], [9.562, 6.524, 11.184], [1.774, 8.938, 10.188], [10.346, 3.455, 6.257], [1.143, 9.414, 5.568], [0.1, 2.135, 12.465], [9.194, 9.682, 10.978], [4.306, 6.373, 5.701], [8.108, 4.556, 6.756], [7.948, 8.412, 7.389], [8.141, 2.042, 5.504], [7.751, 8.976, 11.255], [7.748, 2.666, 9.322], [8.882, 2.942, 10.454], [1.375, 5.878, 9.907], [5.217, 6.74, 11.116], [8.178, 8.204, 5.768], [6.185, 9.356, 10.957], [1.36, 10.481, 7.973], [1.685, 6.778, 5.574], [8.755, 0.663, 11.426], [6.167, 9.377, 9.334], [1.428, 7.159, 12.142], [8.206, 0.493, 6.058], [6.148, 6.028, 7.505], [9.121, 2.148, 11.854], [6.993, 0.261, 7.153], [0.709, 4.616, 12.085], [1.356, 8.741, 11.788], [1.627, 2.932, 8.102], [8.802, 3.104, 6.581], [9.872, 9.507, 9.489], [5.395, 8.51, 7.086], [6.852, 3.969, 9.007], [5.504, 2.831, 11.688], [3.966, 6.696, 10.104], [9.749, 0.4, 6.572], [2.838, 5.842, 6.228], [2.696, 2.816, 9.381], [8.143, 6.011, 10.577], [6.671, 6.688, 10.372], [6.639, 9.308, 7.821], [1.596, 1.596, 5.882], [1.318, 3.113, 12.066], [2.412, 4.269, 5.942], [5.263, 8.243, 11.706], [6.643, 1.576, 9.691], [9.667, 7.594, 5.579], [8.064, 9.692, 5.063], [2.898, 5.745, 9.371], [0.899, 9.18, 8.823], [7.376, 5.182, 8.073], [8.535, 5.827, 9.006], [7.682, 2.723, 16.944], [3.441, 4.237, 9.534], [4.24, 6.505, 21.079], [3.91, 8.254, 22.89], [2.762, 10.005, 22.464], [6.719, 4.755, 22.844], [8.056, 4.629, 18.862], [9.163, 8.258, 22.887], [6.762, 10.008, 20.884], [2.173, 0.768, 14.868], [0.098, 1.255, 21.358], [6.035, 5.721, 16.912], [5.355, 4.754, 21.366], [8.789, 7.778, 15.1], [2.765, 3.004, 22.462], [1.467, 4.76, 22.84], [-0.195, 3.072, 17.52], [6.768, 6.499, 20.882], [5.496, 1.22, 19.269], [6.826, 10.062, 18.659], [4.238, 3.005, 21.071], [4.236, 10.008, 21.08], [9.489, 6.508, 21.074], [1.466, 1.255, 22.83], [9.162, 4.76, 22.89], [1.475, 10.151, 18.798], [3.45, 6.858, 17.572], [8.018, 6.505, 22.467], [5.353, 1.257, 21.369], [9.16, 1.251, 22.886], [8.016, 3.006, 22.472], [2.749, 1.331, 19.275], [1.512, 3.009, 20.878], [1.48, 2.952, 18.714], [4.222, 4.767, 17.156], [6.768, 3.006, 20.886], [3.313, 4.252, 15.531], [9.488, 3.009, 21.082], [0.197, 1.258, 19.235], [9.319, 1.192, 17.446], [9.482, 10.005, 21.069], [6.721, 8.255, 22.836], [9.538, 4.991, 17.546], [1.512, 10.002, 20.877], [1.517, 6.504, 20.878], [6.717, 2.981, 18.703], [6.8, 6.305, 18.731], [3.907, 1.26, 22.89], [4.394, 8.511, 16.692], [2.764, 6.504, 22.465], [2.734, 4.591, 18.535], [4.048, 1.172, 17.779], [1.726, 6.442, 18.683], [8.356, 6.826, 17.505], [0.363, 4.892, 19.219], [3.118, 9.739, 17.79], [0.103, 4.759, 21.363], [2.548, 2.968, 13.091], [1.469, 8.257, 22.834], [0.518, 3.322, 14.986], [0.744, 8.253, 19.152], [8.016, 10.004, 22.466], [6.719, 1.259, 22.845], [9.995, 8.402, 16.53], [5.936, 8.194, 19.044], [3.909, 4.751, 22.885], [0.102, 8.259, 21.359], [5.351, 8.256, 21.366], [8.694, 4.793, 15.684], [8.397, 9.664, 17.503], [5.505, 4.772, 19.244], [7.962, 1.29, 18.956], [6.05, 7.977, 15.693], [0.288, 10.251, 17.201], [0.427, 6.534, 17.139], [5.494, 10.271, 17.156], [5.073, 2.933, 17.438], [6.38, 3.321, 14.532], [6.884, 5.801, 13.959], [2.446, 2.268, 17.016], [2.151, 2.744, 14.981], [6.343, 4.186, 12.744], [8.189, 2.804, 13.03], [9.028, 1.376, 15.395], [3.432, 8.962, 15.125], [7.332, 6.673, 15.475], [8.203, 3.004, 15.067], [0.835, 8.857, 15.134]]}, "run_times": ["melt and quench of 2 cells with the learned potential PET-MAD, 64 runs (158 atoms): 1,985 to 5,702 s each on 4 vCPUs (AMD EPYC, Intel Xeon).", "r²SCAN relaxation, 128 runs (158 atoms): 85 to 743 s each on 16 vCPUs (AMD EPYC, Intel Xeon).", "HSE06 single point, 4 runs (158 atoms): 402 to 542 s each on 16 vCPUs (AMD EPYC)."]}